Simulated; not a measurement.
{"formula": "Li4Sn3Se8", "space_group": "R-3m", "property": "Mössbauer parameters", "of": {"nucleus": "119Sn"}, "method": {"name": "r²SCAN", "program": "dft", "known_error": "In our tests its isomer shifts missed 27 measured ones by 0.12 mm/s on average, and its splittings were typically a quarter off, and too large for tin(II)."}, "notes": ["The parameters are for atoms at rest. Velocities are for the γ ray of 23.87 keV. The splitting has the sign of eQVzz, for the excited level's tabulated quadrupole moment Q of −132 mb (Stone, IAEA, INDC(NDS)-0833, 2021).", "The isomer shift is against CaSnO₃ or SnO₂, from the density at the nucleus by a straight line that is fitted to the measured shifts of 27 sites. How well it ranks similar crystals hasn't been tested.", "Spin–orbit coupling is left out, which can move the gradients at and beside Sn. In our tests it moved some heavy elements' by next to nothing, and Bi's in Bi₂Se₃ by over half."], "structure": {"cell": {"a": 7.771, "c": 20.272}, "sites": [["Li", "3a", 0, 0, 0], ["Li", "3b", 0, 0, 0.5], ["Li", "6c", 0, 0, 0.3683], ["Sn", "9d", 0.5, 0, 0.5], ["Se", "6c", 0, 0, 0.2432], ["Se", "18h", 0.1602, 0.8398, 0.0897]], "relaxed_in": "r²SCAN", "starting_structure": "a calculated one from the Alexandria database"}, "values": {"sites": {"Sn": {"isomer_shift_mm_per_s": 1.34, "quadrupole_splitting_mm_per_s": -0.42, "Vzz_1e21_V_per_m2": 5.11, "asymmetry": 0.04, "Vzz_axis": "towards a neighbouring Se"}}}, "ground_state": {"method": "r²SCAN", "program": "dft", "energy_above_hull_meV_per_atom": 36, "magnetic_order": "none"}, "notes_on_the_results": {"notes": ["By Löwdin's projections, Sn's valence shell holds 1.24 s and 2.05 p electrons, of which the p orbital along the axis of Vzz holds 0.66 electrons, and the two across it 0.69 each on average. These counts move charge from anions to cations, so they compare only between sites with like neighbours, and to about 0.03 electron. In our tests an imbalance of under 0.2 electron followed the gradient poorly. In a few test crystals an s electron was worth about +3.6 mm/s of shift, and a p electron −0.4.", "The remaining notes are on the crystal's structure and ground state.", "At its size, the gap in r²SCAN is typically 20 to 40% too narrow, by our tests, and can be under half the real one."]}, "run_times": {"this_property": ["r²SCAN single point with electric field gradients (15 atoms, 5×5×5 k-mesh): 19 s on 4 vCPUs (Intel Xeon).", "r²SCAN single point (15 atoms, 5×5×5 k-mesh): 18 s on 4 vCPUs (Intel Xeon).", "Together these used 2.5 vCPU-minutes."]}}